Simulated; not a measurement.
{"formula": "BaSe", "space_group": "Fm-3m", "property": "the thermal expansion, the Grüneisen parameter, and the volume and bulk modulus when warm", "method": {"name": "quasi-harmonic phonons, starting from the crystal as relaxed in r²SCAN+rVV10", "program": "The DFT code; the learned potential PET-OMAD; the learned potential PET-MAD; the learned potential PET-OMat", "settings": {"functional": "r2SCAN", "axes": false}, "run_in": "r²SCAN+rVV10", "by_quantity": ["bulk modulus: r²SCAN+rVV10, Reuss's bound at 300 K", "Grüneisen parameter, linear thermal expansion: r²SCAN+rVV10, quasi-harmonic to first order, at 300 K", "heat capacity: r²SCAN+rVV10, quasi-harmonic to first order, at constant pressure, with the electrons' part, if any, at 300 K", "mean linear thermal expansion: r²SCAN+rVV10, quasi-harmonic to first order"], "in_general": "Phonons at a few wavevectors are calculated with the crystal pulled and pushed, after relaxing it in the chosen functional. Grüneisen's relation gives the expansion, at the volume of 0 K. Further anharmonicity and magnetic disorder are left out. For 50 simple crystals at 300 K, PBEsol and r²SCAN were typically 5–10% off measurement, and one time in ten a quarter off (Adachi, 2009; Corruccini and Gniewek, 1961; others). The DFT code gives the forces and stresses. Our own scripts take the compliance and the phonons by finite differences, and sum over the modes. Learned potentials, on structures that they relaxed, usually guide the choice of wavevectors and swelling.", "caveats": ["Learned potentials only chose its wavevectors and screened its stability.", "Here the full approximation takes each frequency as a straight line in the strain. In our test on seven cubic crystals, a fifth to a third of its rise over the first-order value came from that simplification.", "This first-order formula was chosen here over the full quasi-harmonic one because it matched measured expansions better, and this crystal may have been among those compared."]}, "caution": "Some of these results are doubtful; see the notes after them.", "structure": {"cell": {"a": 6.608}, "sites": [["Ba", "4a", 0, 0, 0], ["Se", "4b", 0.5, 0.5, 0.5]], "relaxed_in": "r²SCAN+rVV10", "starting_structure": "a measured one from the Crystallography Open Database"}, "values": {"mean_linear_thermal_expansion_at_300_K_by_r²SCAN+rVV10_in_10⁻⁶/K": 12.5, "mean_linear_thermal_expansion_from_300_to_1000_K_by_r²SCAN+rVV10_in_10⁻⁶/K": 12.7, "mean_Grüneisen_parameter_at_300_K_by_r²SCAN+rVV10": 1.35, "thermal_pressure_coefficient_at_300_K_by_r²SCAN+rVV10_in_MPa/K": 1.51, "Reuss_bulk_modulus_at_300_K_by_r²SCAN+rVV10_in_GPa": "38.9 (and 40.7 at 0 K without vibrations)", "heat_capacity_at_constant_pressure_at_300_K_by_r²SCAN+rVV10_in_J/(K·mol_of_atoms)": 24.8, "volume_at_300_K_with_vibrations_by_r²SCAN+rVV10_in_Å³_per_atom": "36.5 (and 36.07 without them)", "mean_linear_thermal_expansion_at_300_K_in_the_full_quasi-harmonic_approximation_by_r²SCAN+rVV10_in_10⁻⁶/K": 13.5, "share_of_the_positive_part_of_the_expansion_at_300_K_that_modes_with_a_negative_Grüneisen_parameter_cancel_by_r²SCAN+rVV10_in_%": 4}, "notes_on_the_results": {"notes": ["Thermal expansion, quasi-harmonic to first order, in the DFT code with r²SCAN+rVV10. The phonons are frozen waves at 5 special wavevectors, in supercells of up to 8 atoms, with the crystal pulled and pushed by up to 0.8%. The wavevectors were chosen by the learned potentials PET-OMAD and PET-MAD, which give 15.1 and 14.0 × 10⁻⁶/K for the mean coefficient, on structures that the potentials relaxed and DFT didn't. In our tests such a set typically missed a denser one's mean coefficient by 1%, and one time in ten by 4%.", "At 300 K the mean linear coefficient is 12.5 × 10⁻⁶/K. The mean coefficient is 10.5 at 100 K, 12.2 at 200 K, 12.7 at 400 K, 12.7 at 500 K, 12.8 at 700 K, 12.8 at 1000 K and 12.8 at 1300 K, and averages 12.7 from 300 to 1000 K. The modes and the stiffness are kept as at 0 K, so a real crystal's coefficient usually rises further when hot.", "At 300 K the coefficient is the mean Grüneisen parameter, 1.35, times the heat capacity, 1.12 J/(K cm³), over three times the bulk modulus, 40.3 GPa by Reuss's bound, all at the volume that zero-point motion gives at 0 K. The first two multiply to the thermal pressure coefficient, by which the pressure rises at fixed volume: 1.51 MPa/K. The full quasi-harmonic approximation, which lets the crystal soften as it swells, gives 13.5 × 10⁻⁶/K, and in insulators tends to overshoot. Here the full approximation takes each frequency as a straight line in the strain. In our test on seven cubic crystals, a fifth to a third of its rise over the first-order value came from that simplification.", "The lowest third of the modes, at 64 cm⁻¹ on average and with 76% of their kinetic energy on Ba, have a Grüneisen parameter of 0.70, and add 2.2 × 10⁻⁶/K to the mean coefficient. For the middle third (103 cm⁻¹, 54% on Se) those are 1.63 and 5.0, and for the highest (128 cm⁻¹, 72% on Se) 1.73 and 5.3. In our test, a finer set of wavevectors typically moved such a parameter by under 0.1, but by up to 0.4, and a frequency by up to 6%. Modes with a negative Grüneisen parameter cancel 4% of what the rest adds.", "Zero-point motion changes the static crystal's volume by +0.30%, and warming to 300 K by a further +0.89%, which makes 36.50 Å³ per atom. That takes the bulk modulus from the static crystal's 40.7 GPa to 38.9. The heat capacity at 300 K is 24.5 J/(K·mol of atoms) at constant volume, and 24.8 at constant pressure.", "The calculated modes' frequencies follow, in cm⁻¹ at the volume of 0 K, with each one's Grüneisen parameter under an even pressure in brackets. At q = (1/4, 1/4, 1/4), which stands for 12.5% of the zone: 2 × 51 (1.92), 74 (1.10), 2 × 111 (2.01), 165 (1.08). At q = (1/2, 0, 0), which stands for 12.5% of the zone: 2 × 39 (−0.73), 91 (2.29), 2 × 114 (2.24), 143 (0.83). At q = (3/4, 1/4, 1/4), which stands for 37.5% of the zone: 65 (0.88), 78 (1.08), 96 (0.56), 112 (2.16), 118 (2.18), 132 (1.43). At q = (1/2, 1/2, 0), which stands for 25.0% of the zone: 61 (−0.42), 75 (2.22), 106 (1.61), 106 (1.73), 118 (2.28), 139 (0.97). At W, which stands for 12.5% of the zone: 2 × 75 (−0.30), 92 (1.64), 116 (1.46), 2 × 120 (2.32). Here q is in the reciprocal axes of the conventional cell.", "In DFT the crystal is stable at the wavevectors that were calculated, near the volume that zero-point motion gives it, and hasn't been tested elsewhere. It is stable throughout the zone in the learned potentials PET-OMAD, PET-MAD and PET-OMat, on structures that the potentials relaxed and DFT didn't. Left out are defects, melting and other changes of phase, and any anharmonicity beyond the modes' shift with strain."], "on_the_method": {"caveats": ["The wavevectors were chosen by the learned potentials PET-OMAD and PET-MAD, which give 15.1 and 14.0 × 10⁻⁶/K for the mean coefficient, on structures that the potentials relaxed and DFT didn't. In our tests such a set typically missed a denser one's mean coefficient by 1%, and one time in ten by 4%.", "For the middle third (103 cm⁻¹, 54% on Se) those are 1.63 and 5.0, and for the highest (128 cm⁻¹, 72% on Se) 1.73 and 5.3. In our test, a finer set of wavevectors typically moved such a parameter by under 0.1, but by up to 0.4, and a frequency by up to 6%."]}}, "run_times": {"this_calculation": ["The learned potential PET-OMAD, relaxation, and quasi-harmonic phonons in supercells (2-atom unit cell): 36 s on 4 vCPUs (AMD EPYC).", "The learned potential PET-MAD, relaxation, and quasi-harmonic phonons in supercells (2-atom unit cell): 31 s on 4 vCPUs (AMD EPYC).", "The learned potential PET-OMat, relaxation, and quasi-harmonic phonons in supercells (2-atom unit cell): 32 s on 4 vCPUs (AMD EPYC).", "r²SCAN+rVV10 single point, 14 runs: from 5 s (2 atoms, 7×7×7 k-mesh) to 5.7 min (8 atoms, 84 k-points) on 4 vCPUs (Intel Xeon), summing to 21 min.", "r²SCAN+rVV10 single point, 4 runs (8 atoms): from 29 s (100 k-points) to 1.9 min (96 k-points) on 16 vCPUs (Intel Xeon), summing to 5.0 min.", "Together these used 2.8 vCPU-hours."]}}